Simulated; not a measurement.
{"formula": "CrCl3", "space_group": "C2/m", "property": "relaxed structure and ground state", "method": {"name": "LAK", "program": "VASP 6.6.1", "in_general": "The crystal is relaxed with density functional theory in VASP, a plane-wave PAW code, using LAK, a meta-GGA functional, with spin. DFT starts from a learned potential's guess (PET-MAD or PET-OMat) where that lies near the starting structure, and from the starting structure too where the guess goes far. A few collinear magnetic orders are tried wherever a moment survives, and the relaxation keeps the starting symmetry unless such an order lowers it. All this is at 0 K, for perfectly ordered crystals, without zero-point energy, spin–orbit coupling, a Hubbard U or long-range dispersion forces. VASP gives the energies, forces and stresses, and our own optimiser moves the atoms and the cell, with the stress corrected for the finite cutoff.", "caveats": ["An early structure has it in P3₂12. This is the accepted one at room temperature, in C2/m."]}, "caution": "Some of these results are doubtful; see the notes after them.", "structure": {"cell": {"a": 6.062, "b": 10.488, "c": 6.149, "beta": 108.68}, "sites": [["Cr", "4g", 0, 0.1666, 0], ["Cl", "4i", 0.219, 0, 0.232], ["Cl", "8j", 0.2523, 0.3224, 0.23]], "relaxed_in": "LAK", "starting_structure": "a calculated one from the Materials Project", "before_relaxation": {"space_group": "C2/m", "cell": {"a": 6, "b": 10.383, "c": 6.29, "beta": 107.49}, "sites": [["Cr", "4g", 0, 0.1667, 0], ["Cl", "4i", 0.2135, 0, 0.2234], ["Cl", "8j", 0.2481, 0.3222, 0.2224]]}}, "values": {"volume_Å3_per_atom": 23.15, "density_g_per_cm3": 2.84, "formation_energy_eV_per_atom": -1.656, "band_gap_eV": 2.65, "least_direct_gap_eV": 2.75, "magnetic_order": "ferromagnetic", "net_spin_moment_μB_per_formula_unit": 3.0, "largest_atomic_spin_moment_μB": 2.74}, "notes_on_the_results": {"notes": ["Relaxed CrCl₃: space group C2/m, 8 atoms in the primitive cell, 23.15 Å³ per atom, 2.84 g/cm³", "Neighbours: Cr has 6 Cl at 2.37 Å [CrCl₆ octahedron, angles 85 to 93°]. Cl1 has 2 Cr at 2.37 Å (95° apart). Cl2 has 2 Cr at 2.37 Å (95° apart). The shortest Cr–Cr distance is 3.49 Å.", "The strongest bonds, judged by their lengths, form layers, and the shortest contact between those is Cl–Cl at 3.66 Å.", "Formation energy: −1.656 eV per atom, from antiferromagnetic bcc Cr (space group Im-3m) and Cl₂ molecules.", "Magnetism: undecided, since the lowest states are too close to rank with confidence. One has opposed spins and no net moment, and the results here are for another, which is ferromagnetic, with a net moment of 3.00 μB per formula unit (μ₀M = 0.378 T). The moments within atomic spheres, whose radii are about 0.4 of each atom's shortest bond and so grow with it, are Cr 2.74 μB.", "No state is clearly lower than this one, of those found from 15 collinear starts. On the structure relaxed from parallel spins, rougher runs with fewer k-points give the states these energies in meV per Cr, by the share of Cr–Cr pairs that are opposed: none at 3.50 Å, half at 6.15 Å and half at 6.18 Å, −1.7; none at 3.50 Å, all at 6.15 Å and all at 6.18 Å, −0.4; parallel, 0; 1/3 at 3.50 Å, all at 6.15 Å and all at 6.18 Å, +2.0; all at 3.50 Å, all at 6.15 Å and none at 6.18 Å, +8.9. With each relaxed and with the full k-points, the best other state lies 0.7 meV per Cr lower. That is within these runs' error, and here parallel spins are shown. The gap depends on the order: in LAK and on the same k-points, the other state, with opposed spins and no net moment, has a gap that is 0.18 eV wider. In the rougher runs, an opposed order at +2.9 meV per Cr has a gap in LAK that is 0.27 eV wider than parallel spins'. The list leaves out further states, from +2.5 up.", "Band gap (LAK): 2.65 eV, indirect, from the zone-boundary point k = (0, 1, 0) to a point near k = (0.17, 1, 0.33). Both edges belong to the majority spin. The least direct gap within one spin is 2.75 eV, at the zone-boundary point k = (0, 1, 0). Here k is in the reciprocal axes of the conventional cell."]}, "run_times": {"this_calculation": ["VASP, LAK single point, 20 runs (light settings): from 2.0 min (8 atoms, 3×3×3 k-mesh, spin-polarised) to 24 min (32 atoms, 6 k-points, spin-polarised) on 4 vCPUs (AMD EPYC), summing to 2.1 h.", "VASP, LAK single point, 2 runs (32 atoms, spin-polarised): 7.7 min (9 k-points, light settings) and 45 min (32 k-points) on 16 vCPUs (AMD EPYC).", "The learned potential PET-OMat, finite-difference Hessian to precondition DFT's relaxation, 7 runs: from 9 s (8 atoms) to 14 s (32 atoms) on 4 vCPUs (AMD EPYC), summing to 79 s.", "VASP, LAK relaxation, 5 runs (spin-polarised): from 3.9 min (8 atoms, 3×3×3 k-mesh, 3 steps) to 19 min (16 atoms, 60 k-points, 3 steps) on 16 vCPUs, summing to 47 min.", "VASP, LAK relaxation, 2 runs (32 atoms, spin-polarised, 3 steps): 27 min (30 k-points) and 50 min (32 k-points) on 32 vCPUs (AMD EPYC).", "VASP, LAK single point with band energies (8 atoms, 120 k-points, bands at 156 k-points, spin-polarised): 12 min on 16 vCPUs (AMD EPYC).", "Together these used 80 vCPU-hours."]}}